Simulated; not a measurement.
{"formula": "Ba3SrO4", "space_group": "Cmmm", "property": "point defect", "of": {"defect": "Ba on Sr's site"}, "method": {"name": "r²SCAN supercell at one k-point, searched from several starting structures in PBEsol, relaxed in VASP, given its energies by single points in our DFT code, corrected for its size, and set against HSE06's band edges", "program": "VASP 6.6.1 for the supercells' structures, with our DFT code for their energies, our DFT code for the band edges and the permittivity, and pydefect 0.10.1 for the correction", "known_error": "This sort of defect wasn't checked systematically, but donors' levels deeper than 0.1 eV were 0.4 eV from measured ones on average, and anion vacancies' 0.6 eV, and localised holes were up to 0.8 eV too deep; formation energies were 0.5 eV off for Schottky and Frenkel pairs, nearly all in halides, and a like calculation of neutral oxygen vacancies was 0.8 eV off. All those tests but the oxygen vacancies' had VASP's energies for the supercells, and not our DFT code's. The cells weren't relaxed again in our DFT code, which would usually change the energies only slightly."}, "notes": ["Charges from +2 to −2 were calculated, in a supercell of 48 atoms whose images lie 10.2 Å apart. There, at one mean-value k-point, away from Γ, VASP relaxed 19 defect structures with PBEsol, and then, with r²SCAN, the best at each charge that the defect held. A relaxation stops, often at its first step in the second functional, once it is predicted to gain under 4 meV more in the first or 8 meV in the second, and that gain is counted. One that runs out of steps may have up to 50 meV left. The size correction (after Kumagai and Oba) uses a static permittivity of 49 to 64 by axis.", "An electron that might trap itself beside it wasn't sought. Only the nearest neighbours are listed, so longer bonds may be left out. HSE06 often makes so wide a gap too narrow, by a few tenths of an eV or, in the widest, by over 2 eV, so levels may lie further from one edge or both than is given, and one just inside the true gap may be missed. The edges' error also passes into the formation energies of charged states, and of those with a shallow or localised carrier.", "The remaining notes are on the crystal's structure and ground state.", "The gap in r²SCAN is typically 20 to 30% too narrow, by our tests."], "caution": "Some of these results are doubtful; see the notes after them.", "values": {"host_band_gap_eV": 3.4, "stable_charges": [1, 0], "transition_levels": [{"charges": "+1/0", "above_valence_band_eV": 0.21, "below_conduction_band_eV": 3.18}], "formation_energy_with_fermi_level_at_valence_band_top_eV": {"+1": -0.41, "0": -0.19}, "formation_energy_with_fermi_level_in_mid_gap_eV": -0.19, "growth_for_these_energies": {"favours_the_defect": "most", "chemical_potentials_from_elements_at_0_K_eV": {"Ba": 0.0, "Sr": -0.43}, "in_equilibrium_with": ["the phases into which the crystal would decompose, in its place", "solid BaO from the Materials Project", "solid SrO from the Materials Project"]}, "unpaired_electrons": {"+1": 1, "0": 0}}, "structure": {"cell": {"a": 7.719, "b": 10.903, "c": 3.853}, "sites": [["Ba", "2a", 0, 0, 0], ["Ba", "4f", 0.25, 0.25, 0.5], ["Sr", "2b", 0.5, 0, 0], ["O", "4h", 0.2595, 0, 0.5], ["O", "4i", 0, 0.2559, 0]], "relaxed_in": "r²SCAN", "starting_structure": "a calculated one from the Alexandria database"}, "ground_state": {"method": "r²SCAN", "program": "our DFT code", "energy_above_hull_meV_per_atom": 24, "magnetic_order": "none"}, "notes_on_the_results": {"notes": ["Its formation energy is below zero at every Fermi level, so either the crystal takes up this defect in bulk, or a competing phase that would limit it isn't listed.", "Aligned by the mean electrostatic potential, HSE06's valence-band top lies 0.73 eV below r²SCAN's, and its conduction-band bottom 0.31 eV above r²SCAN's, whose gap is 2.36 eV with the supercell's settings. Unless it is said below, a deep level stays put while those edges move, so its depth changes by that edge's shift.", "The formation energies and levels are from single points in our DFT code with r²SCAN, at the same k-point, on the structures that VASP relaxed: the perfect cell's and the defect's at charges of +2, +1 and 0, and also as the trapped hole distorts it. The elements' energies are our DFT code's too, as the chemical potentials are. The structures, the spins, the orbitals that decide which states count and the relaxation that follows a capture are VASP's. So are r²SCAN's own gap and band edges above.", "At the level (+1/0) the hole is localised on a pair of O that were 5.40 Å apart, though it is at the point of spreading. Its energy is taken from the orbital that it empties, in the distorted cell with that orbital filled, since r²SCAN would spread it out, and moves with the valence-band top from r²SCAN to HSE06.", "At a charge of 0, it has 6 O at 2.75 to 2.78 Å, where Sr had 6 O at 2.67 Å. At a charge of +1 the defect has the localised hole. It is shared by two O, which close from 5.40 to 5.20 Å and hold 51% and 33% of its orbital.", "These energies put the crystal 24 meV per atom above its competing phases of other formulas, which is within the functional's error, so it is taken as level with them, which narrows the chemical potentials' range or fixes them.", "At a charge of +1 the defect can capture an electron from the conduction-band bottom, which frees 3.18 eV. Its luminescence isn't settled, since no structure was found in which the atoms are at rest and the carrier is still tightly trapped in the same way.", "O₂ is taken as no richer than at 1000 K and 1 bar, and all else is at 0 K. With the Fermi level less than 0.41 eV above the valence-band top its energy is below zero, so it would form until it had pushed the Fermi level back."]}, "run_times": {"this_property": ["Our DFT code, r²SCAN single point (8 atoms, 54 k-points): 5 s on 4 vCPUs (AMD EPYC).", "Our DFT code, HSE06 single point with band energies (8 atoms, 54 k-points, bands at 1 k-point): 27 s on 16 vCPUs (AMD EPYC).", "Our DFT code, r²SCAN single point with band energies (8 atoms, 128 k-points, bands at 4 k-points): 7 s on 4 vCPUs (AMD EPYC).", "Our DFT code, r²SCAN DFPT Γ-point phonons, permittivity and Born charges with their ground state (8 atoms, 96 k-points, further k-points of its own for the field's response): 20 s on 16 vCPUs (AMD EPYC).", "pydefect, finite-size charge corrections, 23 runs: 2 to 4 s each on 4 vCPUs (AMD EPYC), summing to 53 s.", "Our DFT code, r²SCAN single point, 5 runs (48 atoms, 1 k-point): from 13 s to 32 s (spin-polarised, charged cell) on 4 vCPUs (Intel Xeon), summing to 2.0 min.", "Our DFT code, r²SCAN single point with band energies (8 atoms, 128 k-points, bands at 16 k-points): 9 s on 4 vCPUs (Intel Xeon).", "Its runs, timed or not, include those on the perfect crystal, and any on an element, but not those behind its hull of competing phases."]}}